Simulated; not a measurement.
{"formula": "K2Pb2Te2Se", "space_group": "C2/m", "property": "relaxed structure and formation energy", "method": {"name": "r²SCAN+rVV10", "program": "dft"}, "notes": ["A learned potential took the relaxation's first steps, and DFT finished it. No distortion of lower symmetry was looked for, except any that an order of spins or orbitals brings, so the crystal may be unstable against one.", "The values with spin–orbit coupling rest on a further run, with no atom moved. All the others leave it out. In our tests on four compounds of Pb, formation energies lay 0.12 eV per atom below measured enthalpies on average without the coupling, and 0.03 below with it.", "The hull is built from a list of measured and predicted phases of these elements, in the same method. Most of those were relaxed by a learned potential and then loosely by DFT, which in a few left the potential's cell as it was.", "Without spin–orbit coupling, which lowers free atoms of Tl, Pb, Bi and Po, the cohesive energy is too high.", "The formation energy is relative to bcc K, fcc Pb, trigonal Te and trigonal Se.", "Our list of phases has no other structure of this formula, so none was compared.", "Without spin–orbit coupling, the gap in r²SCAN+rVV10 of a compound of Pb, Bi or Po can be far wider than the real one, as it is in PbTe and Bi₂Te₃.", "With spin–orbit coupling a gap in r²SCAN+rVV10 is usually too narrow, so it needn't be nearer the real one than the gap without."], "structure": {"cell": {"a": 16.015, "b": 4.721, "c": 8.059, "beta": 116.21}, "sites": [["K", "4i", 0.4721, 0, 0.2476], ["Pb", "4i", 0.1952, 0, 0.2684], ["Te", "4i", 0.1538, 0, 0.602], ["Se", "2a", 0, 0, 0]], "relaxed_in": "r²SCAN+rVV10", "before_relaxation": {"source": "a calculated one from the Alexandria database", "space_group": "C2/m", "cell": {"a": 16.165, "b": 4.782, "c": 8.49, "beta": 117.64}, "sites": [["K", "4i", 0.4684, 0, 0.2377], ["Pb", "4i", 0.1953, 0, 0.2814], ["Te", "4i", 0.1538, 0, 0.6009], ["Se", "2a", 0, 0, 0]]}}, "values": {"formation_energy_eV_per_atom": -0.769, "energy_above_hull_meV_per_atom": 94, "cohesive_energy_eV_per_atom": 3.02, "band_gap_eV": 0.86, "gap_is_direct": false, "least_direct_gap_eV": 1.19, "density_g_per_cm3": 5.02, "volume_Å3_per_atom": 39.05, "magnetic_order": "none", "formation_energy_with_spin_orbit_eV_per_atom": -0.728, "band_gap_with_spin_orbit_eV": 0.44, "least_direct_gap_with_spin_orbit_eV": 0.75, "dimensions_of_bonding": 3, "is_polar": false, "nearest_neighbours_Å": {"Pb–Se": 2.91, "Pb–Te": 3.04, "K–Se": 3.25}, "neighbours": {"K": "2 Se at 3.25 Å (93° apart), 4 Te (2 at 3.64 and 2 at 3.85 Å) and 1 K at 3.76 Å [KSe₂Te₄ trigonal prism]", "Pb": "1 Se at 2.91 Å and 3 Te (1 at 3.04 and 2 at 3.21 Å) [PbSeTe₃, with angles of 94, 95, 98 and 131°]", "Te": "3 Pb (1 at 3.04 and 2 at 3.21 Å) and 4 K (2 at 3.64 and 2 at 3.85 Å)", "Se": "2 Pb at 2.91 Å (180° apart) and 4 K at 3.25 Å"}, "lowest_mixture_of_other_formulas": [{"formula": "K6PbTe4", "space_group": "P6_3mc", "share_of_atoms": 0.349, "formation_energy_eV_per_atom": -1.085, "structure_is_by_analogy": true}, {"formula": "K2Pb2Se3", "space_group": "Fdd2", "share_of_atoms": 0.333, "formation_energy_eV_per_atom": -0.986, "structure_is_from": "our own calculations"}, {"formula": "PbTe", "space_group": "Fm-3m", "share_of_atoms": 0.318, "formation_energy_eV_per_atom": -0.489, "structure_is_from": "the Materials Project"}], "energy_above_that_mixture_meV_per_atom": 94}, "notes_on_the_results": {"notes": ["Through its 3 Te and 1 Se, Pb shares edges with 2 Pb, and corners with 3 Pb (Pb–Te/Se–Pb 95 to 180°). That count leaves out K.", "No moments survive from a start with parallel spins.", "The band gap is indirect, from a point near k = (0.97, 0.09, 0.02) to the zone-boundary point k = (0, 0, 0.5). The least direct gap lies at the zone-boundary point k = (1, 0, 0). Here k is in the reciprocal axes of the conventional cell."], "on_the_method": {"known_error": "On compounds with a large volume per atom in our tests, it missed measured formation enthalpies by 0.06 eV per atom and volumes by 1.7% on average. Its competing phases and elements may have used any of our builds. Put on one zero, their energies agreed within 0.13 meV per atom in nine of ten, but about one magnetic run in fifty ended in another state."}}, "run_times": {"relaxation_and_ground_state": ["The learned potential PET-MAD, first guess at the structure, which DFT may not use (7 atoms): 8 s on 4 vCPUs (AMD EPYC).", "r²SCAN+rVV10 single point, 2 runs (7 atoms): 12 s (36 k-points, spin-polarised) and 12 s (48 k-points) on 4 vCPUs.", "r²SCAN+rVV10 relaxation (7 atoms, 36 k-points, 9 steps): 20 s on 4 vCPUs (Intel Xeon).", "r²SCAN+rVV10 relaxation (7 atoms, 144 k-points, 6 steps): 11 s on 16 vCPUs (Intel Xeon).", "r²SCAN+rVV10 single point with band energies, 3 runs (7 atoms, 96 k-points): from 5 s (bands at 45 k-points) to 10 s (bands at 48 k-points) on 16 vCPUs (Intel Xeon), summing to 24 s.", "r²SCAN+rVV10+SOC single point with band energies, 2 runs (7 atoms, 48 k-points): 8 s (bands at 12 k-points) and 27 s (with a search for the band edges over many further k-points) on 16 vCPUs (Intel Xeon).", "Together these used 22 vCPU-minutes."]}}